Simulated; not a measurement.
{"formula": "CsAuCl3", "space_group": "I4/mmm", "property": "the gap in a hybrid whose exact exchange follows the crystal's screening at every distance", "method": {"name": "a range-separated dielectric-dependent hybrid, starting from the crystal as relaxed in r²SCAN+rVV10", "program": "dft", "run_in": "DD-RSH-CAM with spin–orbit coupling", "in_general": "DD-RSH-CAM (Chen et al., 2018, Phys. Rev. Materials 2, 073803) has full exact exchange at short range, and at long range a share 1/ε∞, by r²SCAN. Elements beyond Ni bring spin–orbit coupling, except beside some lanthanides. Zero-point motion is omitted. On 37 semiconductors without O or Cu, at measured cells, its mean error was 0.16 eV, and plain HSE06's 0.22. Many oxides' gaps are 0.5 to 1 eV too wide. The DFT code gives the permittivity, the screening and the levels. Our own scripts fit the range, and find the band edges, taking levels between the k-mesh's points from a like hybrid of shorter range.", "caveats": ["Where a band edge is made of d levels whose shell isn't full, DD-RSH-CAM's gap can be far too wide: by 1 to 3 eV in the monoxides from MnO to NiO (Liu et al., 2020, J. Phys.: Condens. Matter 32, 015502). In our tests it is 0.7 eV too wide in TiO₂, whose shell is empty, and in LiCoO₂, whose cobalt has no moment, it is 6.5 eV where HSE06 gives 4.2."]}, "notes": ["Where a band edge is made of d levels whose shell isn't full, DD-RSH-CAM's gap can be far too wide: by 1 to 3 eV in the monoxides from MnO to NiO (Liu et al., 2020, J. Phys.: Condens. Matter 32, 015502). In our tests it is 0.7 eV too wide in TiO₂, whose shell is empty, and in LiCoO₂, whose cobalt has no moment, it is 6.5 eV where HSE06 gives 4.2."], "caution": "Some of these results are doubtful; see the notes after them.", "structure": {"cell": {"a": 7.342, "c": 10.799}, "sites": [["Cs", "4d", 0, 0.5, 0.25], ["Au", "2a", 0, 0, 0], ["Au", "2b", 0, 0, 0.5], ["Cl", "4e", 0, 0, 0.2143], ["Cl", "8h", 0.2744, 0.2744, 0]], "relaxed_in": "r²SCAN+rVV10", "starting_structure": "a measured one from the Crystallography Open Database"}, "values": {"band_gap_by_DD-RSH-CAM_in_eV": 1.19, "excess_of_the_least_direct_gap_over_the_band_gap_by_DD-RSH-CAM_in_eV": 0.05, "electronic_permittivity_by_r²SCAN": 9.74, "inverse_range_of_the_screening_in_Å⁻¹": 1.1}, "notes_on_the_results": {"notes": ["The DFT code calculated the crystal as relaxed in r²SCAN+rVV10, with no atom moved, and made its orbitals self-consistent in the dielectric-dependent hybrid DD-RSH-CAM. Here its share of exact exchange falls from 100% at short range to 10.3% at long range, and the rest is PBE's. The share is half way down when two electrons are 0.43 Å apart.", "The share at long range is the inverse of the electronic permittivity, which by perturbation theory in r²SCAN is 9.74, the mean of the principal values 3.54, 12.84 and 12.84. One share is a rough description of screening that differs so much by direction.", "The inverse range, μ = 1.10 Å⁻¹, is fitted to the screening, as calculated at 1226 wavevectors in the random-phase approximation on r²SCAN's bands.", "Band gap in DD-RSH-CAM, with spin–orbit coupling: 1.19 eV, indirect, from a point near k = (0.4, 0, 0) to a point near k = (0.5, 0, 0). At their nearest, the two edges' k-points lie 0.09 Å⁻¹ apart. The least direct gap is 1.24 eV, at a point near k = (0.47, 0, 0). Without the coupling the band gap is 1.20 eV. The change that the coupling makes was found on a coarser k-mesh. Here k is in the reciprocal axes of the conventional cell."]}, "run_times": {"this_calculation": ["r²SCAN DFPT permittivity and Born charges with their ground state (10 atoms, 5×5×5 k-mesh, 14×14×14 k-mesh for the density and further k-points of its own for the field's response): 47 s on 16 vCPUs (AMD EPYC).", "RPA@r²SCAN dielectric matrix at one q-point with its ground state (10 atoms, 4 k-points, 1,214 empty bands, 150 eV screening cutoff): 71 s on 16 vCPUs (Intel Xeon).", "DD-RSH-CAM single point, 2 runs (10 atoms): 37 s (3×3×3 k-mesh) and 58 s (75 k-points) on 16 vCPUs.", "DD-RSH-CAM's screened stand-in single point with band energies, 2 runs (10 atoms): 40 s (3×3×3 k-mesh, bands at 4 k-points) and 1.9 min (75 k-points, bands at 3 k-points) on 16 vCPUs (AMD EPYC).", "r²SCAN+SOC single point with band energies (10 atoms, 75 k-points, with a search for the band edges over many further k-points): 12 s on 16 vCPUs (AMD EPYC).", "DD-RSH-CAM+SOC single point (10 atoms, 3×3×3 k-mesh): 4.5 min on 16 vCPUs (Intel Xeon).", "DD-RSH-CAM's screened stand-in+SOC single point with band energies (10 atoms, 3×3×3 k-mesh, bands at 3 k-points): 5.7 min on 16 vCPUs (Intel Xeon).", "Together these used 4.4 vCPU-hours."]}}